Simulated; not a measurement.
{"series": "O K edges: perfect cells of amorphous In–Ga–Zn oxides in which Zn is 1/2 of the cations", "what_changes": "how much of the rest is Ga, in place of In, and the rate of cooling where the members' names differ in it", "about": "These values are gathered from the members' own records, and the series may have further members that aren't given here. A pair of members is compared in the methods that have both. The methods disagree on it if two put it in opposite orders, each by more than any stated margin, and it's otherwise too close to tell if one is within that margin. Signs are counted likewise. A percentage is null where the mean size is within the margin. Agreement between methods doesn't show that they're right.", "quantities": [{"quantity": "the mean over a film of the edge of an O drawn at random, in eV", "methods_and_checks": ["Plane-wave PAW DFT in VASP 6.6.1, with the potentials In_d, Ga_d_GW, Zn, O and H, at 450 eV, in a periodic amorphous cell of about 72 metal atoms, made self-consistent at the one k-point (¼, ¼, ¼). Each run begins with a rough one in PBEsol, which in a charged cell gives a BRMIX warning, as it starts from neutral atoms. Every run is a single point at a structure that r²SCAN relaxed in our DFT code, in a cell that a learned potential had quenched. The O K edge is the absorption of X-rays by one O's 1s electron, in the dipole approximation, as the mean of three polarisations. The cell is made self-consistent, without spin, with a whole 1s electron or half of one taken from that O and from the cell, in the meta-GGA r²SCAN or LAK. With that density held, the empty levels are found at four special k-points. A line's energy is its level, plus the cost in total energy of the whole hole in the same functional, plus one constant for each method, which puts crystalline ZnO's highest peak at 537.6 eV, the median of seven published spectra, which span 1.1 eV. Lines are Gaussians, 1 eV wide at half height, and there are no vibrations or excitations of a second electron. Everything is for 528 to 548 eV. The edge is where the cross-section first reaches 0.25 Mb, the mean energy is weighted by it, and a peak is a maximum that stands out by 3% of the highest. An initial-state shift is the depth of r²SCAN's 1s level with no hole, less the mean in the perfect cell. The O were drawn at random. In, Ga and Zn count as bonded to O within 2.65, 2.35 and 2.5 Å, and to H within 2.45, 2.2 and 2.25, and H to O within 1.3. At three sites in r²SCAN with a whole hole, a 3×3×3 mesh in place of the four k-points changed the cross-section by 1% on average, and moved the edge and peaks by at most 0.1 eV, though a faint peak can come or go. No larger cell was tried, and no second code has repeated a spectrum. Six measured peaks of crystalline β-Ga₂O₃, In₂O₃ and Mg(OH)₂ were compared with our nearest ones. On the scale that we had fixed beforehand, from the highest peaks of ZnO and MgO, r²SCAN's with a whole hole were 1.0 eV off on average, or 30% of the peaks' spacing, which misses our bar of 15%. That matched different peaks of MgO, so after seeing the spectra we set the scale here on ZnO alone. On it the miss is 0.5 eV (15%) with a whole hole in either functional, which is no fresh test. Half a hole does as well on the oxides, but gives no separate first peak in the hydroxide. The heights weren't checked, and we found no measured spectrum of a film like these or of a defect. The methods share their atoms, so they can agree on a difference that is only the sample's scatter."], "members": [{"member": "In:Ga:Zn = 1:0:1, cooled at 10 K/ps", "note": "Over 56 values, with a standard error of about 0.05.", "r²SCAN, whole hole": 531.66, "r²SCAN, half a hole": 531.48, "LAK, whole hole": 531.6}, {"member": "In:Ga:Zn = 5:1:6, cooled at 10 K/ps", "note": "Over 56 values, with a standard error of about 0.05.", "r²SCAN, whole hole": 531.72, "r²SCAN, half a hole": 531.56, "LAK, whole hole": 531.67}, {"member": "In:Ga:Zn = 2:1:3, cooled at 10 K/ps", "note": "Over 56 values, with a standard error of about 0.06.", "r²SCAN, whole hole": 532.03, "r²SCAN, half a hole": 531.92, "LAK, whole hole": 531.97}, {"member": "In:Ga:Zn = 1:1:2, cooled at 30 K/ps", "note": "Over 64 values, with a standard error of about 0.06.", "r²SCAN, whole hole": 532.07, "r²SCAN, half a hole": 532.01, "LAK, whole hole": 532.0}, {"member": "In:Ga:Zn = 0:1:1, cooled at 10 K/ps", "note": "Over 64 values, with a standard error of about 0.04.", "r²SCAN, whole hole": 532.47, "r²SCAN, half a hole": 532.49, "LAK, whole hole": 532.39}], "agreement": {"margin": 0.09, "all methods": {"on_each_member's_sign": {"agree": 5, "disagree": 0}, "on_each_pair's_order": {"agree": 8, "disagree": 0, "too_close_to_tell": 2}}, "r²SCAN, half a hole against r²SCAN, whole hole": {"on_each_member's_sign": {"agree": 5, "disagree": 0}, "on_each_pair's_order": {"agree": 8, "disagree": 0, "too_close_to_tell": 2}, "mean_difference": -0.098, "mean_absolute_difference_as_percent_of_the_mean_size": 0.0, "mean_absolute_difference_in_changes_between_members_as_percent_of_their_mean_size": 25.4}, "LAK, whole hole against r²SCAN, whole hole": {"on_each_member's_sign": {"agree": 5, "disagree": 0}, "on_each_pair's_order": {"agree": 8, "disagree": 0, "too_close_to_tell": 2}, "mean_difference": -0.064, "mean_absolute_difference_as_percent_of_the_mean_size": 0.0, "mean_absolute_difference_in_changes_between_members_as_percent_of_their_mean_size": 3.6}}}, {"quantity": "the mean over a film of the mean energy of an O drawn at random, in eV", "methods_and_checks": ["Plane-wave PAW DFT in VASP 6.6.1, with the potentials In_d, Ga_d_GW, Zn, O and H, at 450 eV, in a periodic amorphous cell of about 72 metal atoms, made self-consistent at the one k-point (¼, ¼, ¼). Each run begins with a rough one in PBEsol, which in a charged cell gives a BRMIX warning, as it starts from neutral atoms. Every run is a single point at a structure that r²SCAN relaxed in our DFT code, in a cell that a learned potential had quenched. The O K edge is the absorption of X-rays by one O's 1s electron, in the dipole approximation, as the mean of three polarisations. The cell is made self-consistent, without spin, with a whole 1s electron or half of one taken from that O and from the cell, in the meta-GGA r²SCAN or LAK. With that density held, the empty levels are found at four special k-points. A line's energy is its level, plus the cost in total energy of the whole hole in the same functional, plus one constant for each method, which puts crystalline ZnO's highest peak at 537.6 eV, the median of seven published spectra, which span 1.1 eV. Lines are Gaussians, 1 eV wide at half height, and there are no vibrations or excitations of a second electron. Everything is for 528 to 548 eV. The edge is where the cross-section first reaches 0.25 Mb, the mean energy is weighted by it, and a peak is a maximum that stands out by 3% of the highest. An initial-state shift is the depth of r²SCAN's 1s level with no hole, less the mean in the perfect cell. The O were drawn at random. In, Ga and Zn count as bonded to O within 2.65, 2.35 and 2.5 Å, and to H within 2.45, 2.2 and 2.25, and H to O within 1.3. At three sites in r²SCAN with a whole hole, a 3×3×3 mesh in place of the four k-points changed the cross-section by 1% on average, and moved the edge and peaks by at most 0.1 eV, though a faint peak can come or go. No larger cell was tried, and no second code has repeated a spectrum. Six measured peaks of crystalline β-Ga₂O₃, In₂O₃ and Mg(OH)₂ were compared with our nearest ones. On the scale that we had fixed beforehand, from the highest peaks of ZnO and MgO, r²SCAN's with a whole hole were 1.0 eV off on average, or 30% of the peaks' spacing, which misses our bar of 15%. That matched different peaks of MgO, so after seeing the spectra we set the scale here on ZnO alone. On it the miss is 0.5 eV (15%) with a whole hole in either functional, which is no fresh test. Half a hole does as well on the oxides, but gives no separate first peak in the hydroxide. The heights weren't checked, and we found no measured spectrum of a film like these or of a defect. The methods share their atoms, so they can agree on a difference that is only the sample's scatter."], "members": [{"member": "In:Ga:Zn = 1:0:1, cooled at 10 K/ps", "note": "Over 56 values, with a standard error of about 0.04.", "r²SCAN, whole hole": 538.3, "r²SCAN, half a hole": 538.46, "LAK, whole hole": 538.27}, {"member": "In:Ga:Zn = 5:1:6, cooled at 10 K/ps", "note": "Over 56 values, with a standard error of about 0.03.", "r²SCAN, whole hole": 538.4, "r²SCAN, half a hole": 538.58, "LAK, whole hole": 538.37}, {"member": "In:Ga:Zn = 2:1:3, cooled at 10 K/ps", "note": "Over 56 values, with a standard error of about 0.04.", "r²SCAN, whole hole": 538.46, "r²SCAN, half a hole": 538.7, "LAK, whole hole": 538.42}, {"member": "In:Ga:Zn = 1:1:2, cooled at 30 K/ps", "note": "Over 64 values, with a standard error of about 0.03.", "r²SCAN, whole hole": 538.55, "r²SCAN, half a hole": 538.84, "LAK, whole hole": 538.51}, {"member": "In:Ga:Zn = 0:1:1, cooled at 10 K/ps", "note": "Over 64 values, with a standard error of about 0.03.", "r²SCAN, whole hole": 538.7, "r²SCAN, half a hole": 539.09, "LAK, whole hole": 538.66}], "agreement": {"margin": 0.06, "all methods": {"on_each_member's_sign": {"agree": 5, "disagree": 0}, "on_each_pair's_order": {"agree": 9, "disagree": 0, "too_close_to_tell": 1}}, "r²SCAN, half a hole against r²SCAN, whole hole": {"on_each_member's_sign": {"agree": 5, "disagree": 0}, "on_each_pair's_order": {"agree": 9, "disagree": 0, "too_close_to_tell": 1}, "mean_difference": 0.252, "mean_absolute_difference_as_percent_of_the_mean_size": 0.0, "mean_absolute_difference_in_changes_between_members_as_percent_of_their_mean_size": 60.0}, "LAK, whole hole against r²SCAN, whole hole": {"on_each_member's_sign": {"agree": 5, "disagree": 0}, "on_each_pair's_order": {"agree": 9, "disagree": 0, "too_close_to_tell": 1}, "mean_difference": -0.036, "mean_absolute_difference_as_percent_of_the_mean_size": 0.0, "mean_absolute_difference_in_changes_between_members_as_percent_of_their_mean_size": 3.2}}}]}